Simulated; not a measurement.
{"formula": "Pr2Co3Ge5", "space_group": "Ibam", "property": "Bader charges", "method": {"name": "r²SCAN, with Bader's analysis of the density", "program": "our DFT code", "known_error": "In our tests on ten compounds of lanthanides with 4f in the core, our DFT code's charge on the lanthanide was 0.03 to 0.08 e higher than VASP's, and no other element's differed by more."}, "notes": ["Sites are numbered by element in the order of the structure's list, and are given only where an element's atoms differ by 0.05 e or more.", "A Bader charge is not an oxidation state: in a salt it's usually smaller, and in an alloy it also counts how the atoms share the space.", "Our own script averages the atoms' charges, and gives any maximum of the density on a bond between two like atoms of a non-metal or metalloid to those atoms.", "Electrons between the atoms, as in an electride, count as an atom's unless the density has a maximum there.", "The remaining notes are on the crystal's structure and ground state.", "Pr is calculated as trivalent, with its 4f electrons held in the core, so their moment and levels are left out. Its PAW file is pslibrary's, regenerated with an added f projector that was set by agreement with VASP.", "r²SCAN puts the magnetic metals Cr, Fe and Co too low in energy beside many of their compounds, so one that has been made can seem unstable, most of all where that element is among its competing phases.", "r²SCAN can give a metal moments that are too large, or that the real one lacks, and can choose the wrong order."], "caution": "The crystal's structure or ground state is in some doubt; see the notes after the results.", "values": {"mean_charges_e": {"Pr": 1.53, "Co": -0.35, "Ge": -0.4}, "charges_of_unlike_sites_e": {"Co1": -0.15, "Co2": -0.44, "Ge1": -0.31, "Ge2": -0.37, "Ge3": -0.48}, "mean_basin_volumes_Å3": {"Pr": 19.2, "Co": 14.2, "Ge": 18.1}}, "structure": {"cell": {"a": 9.754, "b": 11.865, "c": 5.92}, "sites": [["Pr", "8j", 0.2394, 0.3676, 0], ["Co", "4a", 0, 0, 0.25], ["Co", "8j", 0.1079, 0.6353, 0], ["Ge", "4b", 0.5, 0, 0.25], ["Ge", "8g", 0, 0.2377, 0.25], ["Ge", "8j", 0.1557, 0.0998, 0]], "relaxed_in": "r²SCAN", "starting_structure": "a calculated one from the Materials Project"}, "ground_state": {"method": "r²SCAN", "program": "our DFT code", "energy_above_hull_meV_per_atom": 11, "magnetic_order_without_4f_moments": "ferromagnetic", "kind_of_order_is_decided_in_this_method": false}, "notes_on_the_results": {"notes": ["The remaining notes are on the crystal's structure and ground state.", "The crystal's relaxation began in space group C2/c with 20 atoms in the primitive cell, and ended within 0.03 Å of the higher symmetry of space group Ibam.", "The magnetic order is undecided, since the lowest states are too close to rank with confidence."]}, "run_times": {"this_property": ["Our DFT code, r²SCAN single point with Bader charges (20 atoms, 320 k-points, spin-polarised): 2.0 min on 16 vCPUs (Intel Xeon)."]}}